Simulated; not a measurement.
{"formula": "Hg3OCl4", "space_group": "P2_13", "property": "orbital make-up of the electronic states", "method": {"name": "r²SCAN, with Löwdin's projections of the states", "program": "our DFT code", "known_error": "In our tests on 61 crystals, our DFT code and VASP agreed within 0.05 eV on a centre and 1 point on a share nine times in ten, but another choice of orbitals often changes a share by 10 to 60% of itself, and typically moves a centre by 0.1 eV, or by 0.3 for an early metal's d and 0.7 for a metal's p."}, "notes": ["Our DFT code projects the states on free atoms' orbitals, made orthogonal by Löwdin's method, and our own script averages over energy, so counts and shares are approximate.", "A shell's centre is the mean energy of the middle 80% of its filled states, over all its element's atoms, and its marks are the means around their 10% and 90% points. Its count includes its share of the bonds, so a formally empty shell has one too.", "What a shell has below the lowest energy that is counted, as in the 2s bands of N, O and F, is left out, so its count can be short.", "Energies are from the valence-band top, and states are counted down to −12 eV, or −17 for Hg 5d. A shell may have gaps between its marks, so its centre is a mean and needn't be a level. Weight in a distant band can pull a mark far out, and the centre too.", "The shares of the highest filled and the lowest empty state are means over any states that are degenerate with them. Those within 0.3 eV can differ, since a flatter band nearby can outweigh that state.", "These states are calculated without spin–orbit coupling, which would split Hg 5d.", "The remaining notes are on the crystal's structure and ground state.", "The gap of a halide in r²SCAN is typically 25 to 35% too narrow, by our tests."], "caution": "Some of these results are doubtful; see the notes after them.", "values": {"filled_shells": {"Hg 5d": {"electrons_per_atom": 9.8, "centre_eV": -5.08, "lower_mark_eV": -6.2, "upper_mark_eV": -3.5}, "O 2p": {"electrons_per_atom": 5.1, "centre_eV": -2.51, "lower_mark_eV": -6.9, "upper_mark_eV": -0.3}, "Cl 3p": {"electrons_per_atom": 5.6, "centre_eV": -1.46, "lower_mark_eV": -4.1, "upper_mark_eV": -0.3}}, "shares_within_0.3_eV_of_the_valence_band_top_percent": {"Cl 3p": 64, "O 2p": 18, "Hg 5d": 13, "the rest": 4}, "shares_within_0.3_eV_of_the_conduction_band_bottom_percent": {"Cl 3p": 21, "Hg 5d": 7, "O 2p": 3, "the rest": 69}, "shares_of_the_highest_filled_state_percent": {"Cl 3p": 69, "Hg 5d": 14, "O 2p": 13, "the rest": 5}, "shares_of_the_lowest_empty_state_percent": {"Cl 3p": 19, "Hg 5d": 8, "O 2p": 2, "the rest": 71}}, "structure": {"cell": {"a": 9.316}, "sites": [["Hg", "12b", 0.0174, 0.268, 0.4288], ["O", "4a", 0.9296, 0.9296, 0.9296], ["Cl", "4a", 0.321, 0.321, 0.321], ["Cl", "12b", 0.0565, 0.5861, 0.2236]], "relaxed_in": "r²SCAN", "starting_structure": "a measured one from the Crystallography Open Database"}, "ground_state": {"method": "r²SCAN", "program": "our DFT code", "energy_above_hull_meV_per_atom": 0, "magnetic_order": "none"}, "notes_on_the_results": {"notes": ["The rest of the states lies in shells that aren't named, such as most elements' outer s, or in no orbital, as between the atoms. At the conduction-band bottom it is so large that the named shells are a poor description. Most metals' empty p shells aren't projected on, so their neighbours' counts and shares take in part of that weight."]}, "run_times": {"this_property": ["Our DFT code, r²SCAN single point with density of states (32 atoms, 3×3×3 k-mesh, 6×6×6 k-mesh for the density of states): 84 s on 16 vCPUs (AMD EPYC)."]}}